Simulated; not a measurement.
{"formula": "Hg3AsS4Br", "space_group": "P6_3mc", "property": "an insulator's band gap by Slater's half-occupation idea, a semilocal stand-in for GW", "method": {"name": "the DFT-1/2 method, starting from the crystal as relaxed in r²SCAN", "program": "VASP 6.6.1; Quantum ESPRESSO 7.5 for the free atoms' tabulated potentials", "run_in": "PBEsol-1/2", "in_general": "Ferreira, Marques and Teles's method (2008) adds to PBEsol the change in an atom's potential on losing half an electron, cut off to give the widest gap. It is self-consistent, without spin–orbit coupling. Against Tran and Blaha's measured gaps (2017), ours average 0.3 eV too wide for 32 semiconductors (at worst 1.0), and too narrow for five wide-gap oxides (0.5), seven wide-gap halides (1.0), and copper(I) oxide and halides (0.9). Quantum ESPRESSO's atomic code gives that change in the potential, and VASP the levels. Our own scripts trim the change, add it to the PAW data, choose the shells and radii, and find the band edges.", "caveats": ["Its base functional and its rule for d shells were kept here partly because the alternatives overshot measured gaps further, and this crystal may have been among those compared."]}, "caution": "Some of these results are doubtful; see the notes after them.", "structure": {"cell": {"a": 7.505, "c": 9.626}, "sites": [["Hg", "6c", 0.496, 0.504, 0], ["As", "2a", 0, 0, 0.0128], ["S", "2b", "1/3", "2/3", 0.1328], ["S", "6c", 0.1492, 0.8508, 0.3874], ["Br", "2b", "1/3", "2/3", 0.7174]], "relaxed_in": "r²SCAN", "starting_structure": "a measured one from the Crystallography Open Database"}, "values": {"band_gap_in_PBEsol-1/2_in_eV": 2.28, "excess_of_the_least_direct_gap_over_the_band_gap_in_PBEsol-1/2_in_eV": 0.17}, "notes_on_the_results": {"notes": ["Band gap in PBEsol-1/2, by VASP, on the structure that r²SCAN gave: 2.28 eV, indirect, from K to Γ. The least direct gap is 2.45 eV, at Γ.", "In plain PBEsol, the valence top's projection on the atoms' orbitals is 62% S p and 13% As p. Br 4p held at least a quarter of the top at a later stage, once another shell had been corrected. Half an electron was taken from each of S 3p and Br 4p.", "The radii were scanned on a coarser k-mesh, where plain PBEsol gives a gap of 1.39 eV. Each shell was scanned with the other kept shells corrected. With S 3p's potential cut off at 1.54, 1.80 and 2.10 Å, the gap is 2.14, 2.28 and 2.13 eV, against 1.48 without it, so 1.79 Å was taken, at the peak of a curve through those. With Br 4p's potential cut off at 1.50, 1.75 and 2.05 Å, the gap is 2.25, 2.28 and 2.25 eV, against 1.98 without it, so 1.75 Å was taken.", "With the correction, As 4p holds 12% of the top on that mesh, short of the quarter from which a shell is corrected. Correcting it too, with a quarter of an electron from each bonded shell, would give 1.94 eV there, in place of 2.28. That threshold is only a convention, and a like crystal may fall on its other side.", "With the correction, the projection is 64% S p and 13% As p at the valence top, and 36% Hg s, 22% S p, 20% S s and 11% As p at the conduction bottom.", "Band gap in r²SCAN itself, by our DFT code in the ground state: 1.80 eV, indirect, from a point near k = (0.28, 0.17, 0) to a point near k = (0, 0, 0.13). Here k is in the reciprocal axes of the conventional cell."]}, "run_times": {"this_calculation": ["VASP, PBEsol-1/2 ground state and band-edge search, with the coarser runs that choose the correction (18 atoms, 3×3×3 k-mesh): 15 min on 16 vCPUs (Intel Xeon)."]}}